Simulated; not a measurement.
{"formula": "K2NiP2", "space_group": "Cmcm", "property": "quasiparticle band gap", "method": {"name": "G₀W₀ from r²SCAN with the DFT code's correction for the incomplete basis, without phonons or spin–orbit coupling", "program": "The DFT code, with the basis correction from", "known_error": "In our tests on 9 compounds of Fe, Co or Ni, G₀W₀ from r²SCAN with the basis correction and the self-energy's diagonal alone missed 9 measured band gaps by 0.3 eV on average (by 35% in the median) and by 0.4 at worst, and was too wide in 8 and too narrow in 1. Spin–orbit coupling was included in 7 of those tests."}, "notes": ["If the gap lies between d levels of Ni, it is among the least sure in GW, and can change by over 0.5 eV with the functional that GW starts from.", "Coordinates of k are in the reciprocal axes of the conventional cell."], "values": {"band_gap_eV": 1.34, "gap_type": "indirect, but nearly direct", "valence_top_at": "zone-boundary point k = (0, 1, 0)", "conduction_bottom_at": "near k = (0.55, 0, 0.33)", "least_direct_gap_eV": 1.37, "least_direct_gap_at": "zone-boundary point k = (0.5, 0.5, 0)", "numerical_error_eV": 0.26, "quasiparticle_weight_at_valence_top": 0.63, "quasiparticle_weight_at_conduction_bottom": 0.72, "gap_between_the_same_states_in_r²SCAN_eV": 0.72, "gap_between_the_same_states_with_bare_exchange_eV": 9.8}, "structure": {"cell": {"a": 6.407, "b": 13.724, "c": 5.55}, "sites": [["K", "4c", 0, 0.2125, 0.25], ["K", "4c", 0, 0.5843, 0.25], ["Ni", "4a", 0, 0, 0], ["P", "8g", 0.1698, 0.8998, 0.25]], "relaxed_in": "r²SCAN", "starting_structure": "a measured one from the Crystallography Open Database"}, "ground_state": {"method": "r²SCAN", "program": "dft", "energy_above_hull_meV_per_atom": 0, "band_gap_eV": 0.72, "magnetic_order": "none"}, "notes_on_the_results": {"notes": ["Other k-points, in another valley or along a flat band, lie so near an edge in energy that whether the gap is direct is too close to tell. Taken at face value, the valence band is 0.01 eV lower at the zone-boundary point k = (0.5, 0.5, 0) than at the zone-boundary point k = (0, 1, 0), and the conduction band is 0.02 eV higher at the zone-boundary point k = (0.5, 0.5, 0) than at a point near k = (0.55, 0, 0.33).", "On 64 k-points, with the screening and the empty bands cut off at 100 eV, G₀W₀'s gap is an unconverged 0.70 eV between the final edge states. Extrapolating the mesh, from 32 and 64 points, changes that by +0.01 eV. The DFT code's own correction for the incomplete basis, taken from two further runs on that finer mesh, one without it and one with it and with the program's own choice of bands and screening cutoff, changes it by +0.63 eV. An edge lies between the mesh's points, where the correction is interpolated. The numerical error is about ±0.26 eV, mostly from the basis. The basis's share of that error isn't measured for this crystal, but is taken as 40% of the correction, and at least 0.25 eV.", "The compact d levels of Ni converge very slowly with the basis in GW, so where they form a band edge, the gap rests on the DFT code's correction for that basis, and may be off by a few tenths of an eV.", "As is usual, this G₀W₀ takes only the self-energy's diagonal, and linearises the quasiparticle equation. The weights Z are from the runs without the basis correction.", "The DFT code gives the quasiparticle levels and their correction for the basis, and our own scripts extrapolate them in k-points and interpolate them onto a denser mesh of k-points."]}, "run_times": {"this_property": ["G₀W₀@r²SCAN quasiparticle energies with their ground state, 2 runs (10 atoms, 600 bands, 100 eV screening cutoff): 33 s (32 k-points) and 52 s (64 k-points) on 16 vCPUs (Intel Xeon).", "r²SCAN single point with band energies (10 atoms, 90 k-points, bands at 10 k-points): 8 s on 4 vCPUs (Intel Xeon).", "G₀W₀@r²SCAN quasiparticle energies without the basis correction, with their ground state (10 atoms, 64 k-points, 600 bands, 100 eV screening cutoff): 1.9 min on 16 vCPUs (Intel Xeon).", "G₀W₀@r²SCAN quasiparticle energies with the basis correction, with their ground state (10 atoms, 64 k-points, 350 bands, 100 eV screening cutoff): 73 s on 16 vCPUs (Intel Xeon).", "Together these used 73 vCPU-minutes."]}}